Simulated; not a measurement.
{"material": "amorphous Al₀.₅Ga₀.₅O₀.₉₁N₀.₃₉ on monolayer WS₂", "family": "amorphous insulators on monolayer channels", "design": {"channel": "WS2", "host": "Al", "guest": "Ga", "share": 0.5, "nitrogen": 0.3}, "what": "one periodic stack of amorphous Al₀.₅Ga₀.₅O₀.₉₁N₀.₃₉ and monolayer WS₂, with two interfaces", "formula": "Al31Ga31W12H8N26O58S24", "method": "A stack is periodic, with one perfect trigonal prismatic sheet of 12 formula units between the two faces of a film of the insulator. The film was melted and quenched alone by the learned potential PET-MAD, with every mass set to 25 u, and four hydrogens on each face, which extra anions balance (two H₂O in an oxide). Restraints kept it within 21 Å, the anions apart, and each hydrogen on an anion near its face. That potential, with D3's dispersion, laid the sheet on the film and set the stack's height. Then r²SCAN+rVV10 relaxed its atoms for up to about eight steps at Γ, and r²SCAN at one other k-point lined up the sheet and the film's middle by the potentials at their atoms. The insulator's edges are medians over 6 cells of the glass alone, which PET-MAD quenched and r²SCAN relaxed. They are from PBE0 with 1/ε∞ of exact exchange, in one snapshot of PET-MAD's zero-point and 300 K vibrations. The sheet is cut from the 2H crystal, as r²SCAN+rVV10 relaxes that. Its edges are the free sheet's in HSE06, each moved as spin–orbit coupling moves r²SCAN's. The code is our DFT code, but for the crystal, the spin–orbit shifts and the glass's ε∞, which are VASP's.", "check_against_measurements": {"summary": "This method failed its check, against 20 barriers for holes by photoemission on MoS₂ and WS₂ of one or more layers. A change of insulator was 1.31 eV off (root mean square), where 0.5 was allowed and predicting no change gives 1.28. The values were 1.0 eV off, and the worst, one each of TiO₂ and ZnO, 2.5 eV. Three changes of channel on silica were 0.95 eV off, against 0.57. Six conduction edges by internal photoemission were from 0.4 eV too low to 1.4 eV too high. These figures are from before hydrogen was tethered to the anions in the melt. The channel's gap, which the barrier for electrons subtracts, is unchecked, as are the density, the permittivity and the bonds.", "properties": {}}, "caveats": ["The barriers rest on the dipoles of the film's faces, which the potential and the assumed amount of hydrogen set, and the standard errors leave that out. The potential feels no long-range field, and nothing keeps a film unpolarised. So a stack's barriers are for the film's middle, between faces whose own can differ by 2 eV. An insulator that is grown on a sheet may meet it quite differently, and its screening of the sheet's gap isn't included.", "A stack has a gap if r²SCAN gives it over 0.3 eV at its one k-point. The others are averaged in, and the mean is unsound if they are the majority.", "By our own rule, a cell is partly crystallised if its cations' strongest Bragg peak is over half a perfect crystal's. Glassy ones have 0.15 to 0.4 of it, and some lie between.", "The hybrid's gaps of these glasses can miss those of real films by about 2 eV either way. Silica's is 9.9 eV against a measured 8.9 (Afanas'ev and Stesmans, 2000).", "The quick quench leaves defects in some films, such as molecules of water, or silicon with under four anions."], "against_photoemission": "This very pair wasn't compared. In the check's Al₂O₃ on monolayer WS₂, the barrier for holes is 0.32 eV above one group's measured value. Nitrogen moves the valence edge, and this design may miss by another amount.", "this_stack": {"electron_barrier_ev": 0.706, "hole_barrier_ev": 1.479, "r2scan_gap_at_one_k_point_ev": 2.066}, "mean_of_all_stacks": {"electron_barrier_ev": 0.538, "hole_barrier_ev": 1.65, "percent_with_a_gap": 100.0}, "partly_crystallised": false, "strongest_bragg_peak_of_the_cations": 0.205, "closest_pair_across_without_hydrogen": {"atoms": "S–O", "angstrom": 2.62}, "hydrogens_on_no_anion": 0, "oxygens_with_two_or_more_hydrogens": 1, "quench_ps": 15.0, "structure_from_learned_potential": {"lattice_angstrom": [[10.97, 0.0, 0.0], [-5.485, 9.5, 0.0], [0.0, 0.0, 26.071]], "sites_fractional": [["W", 0.1706, 0.678, 0.0503], ["S", 0.8402, 0.3456, 0.992], ["S", 0.8365, 0.3441, 0.11], ["W", 0.3365, 0.0099, 0.0503], ["S", 0.004, 0.6784, 0.9902], ["S", 0.004, 0.6783, 0.1106], ["W", 0.1704, 0.1773, 0.0512], ["S", 0.8377, 0.8446, 0.9902], ["S", 0.8376, 0.8447, 0.1102], ["W", 0.3386, 0.5132, 0.0509], ["S", 0.0056, 0.1779, 0.9908], ["S", 0.0041, 0.1768, 0.111], ["W", 0.5047, 0.8445, 0.05], ["S", 0.171, 0.5106, 0.9908], ["S", 0.1713, 0.5125, 0.1109], ["W", 0.5046, 0.3437, 0.0509], ["S", 0.1708, 0.0124, 0.9904], ["S", 0.171, 0.0107, 0.1107], ["W", 0.671, 0.6784, 0.0499], ["S", 0.3379, 0.3446, 0.9912], ["S", 0.3389, 0.3463, 0.1104], ["W", 0.8378, 0.0113, 0.0505], ["S", 0.5041, 0.6774, 0.99], ["S", 0.5062, 0.68, 0.1102], ["W", 0.6702, 0.1761, 0.0505], ["S", 0.3372, 0.844, 0.99], ["S", 0.3379, 0.8445, 0.1101], ["W", 0.8385, 0.5127, 0.0503], ["S", 0.5027, 0.1772, 0.991], ["S", 0.5039, 0.1754, 0.1099], ["W", 0.0042, 0.8446, 0.0504], ["S", 0.6695, 0.5092, 0.9907], ["S", 0.6721, 0.5123, 0.1093], ["W", 0.0061, 0.3439, 0.0512], ["S", 0.6718, 0.0117, 0.99], ["S", 0.6707, 0.0111, 0.1105], ["O", 0.0739, 0.9362, 0.2734], ["N", 0.2592, 0.3229, 0.494], ["O", 0.7639, 0.7042, 0.3168], ["Al", 0.7054, 0.4088, 0.8539], ["Al", 0.4858, 0.3299, 0.3364], ["O", 0.5993, 0.0724, 0.814], ["Ga", 0.1372, 0.6065, 0.7093], ["O", 0.7006, 0.2087, 0.4617], ["O", 0.8946, 0.2517, 0.3382], ["O", 0.7864, 0.566, 0.8847], ["Ga", 0.6922, 0.448, 0.232], ["O", 0.12, 0.4955, 0.4747], ["O", 0.3978, 0.359, 0.388], ["Al", 0.3298, 0.5776, 0.2722], ["O", 0.0465, 0.7601, 0.5007], ["Al", 0.8347, 0.6804, 0.4552], ["O", 0.1874, 0.4413, 0.3783], ["Al", 0.9677, 0.5051, 0.6263], ["N", 0.9822, 0.8996, 0.8685], ["O", 0.6325, 0.0982, 0.2879], ["N", 0.8276, 0.3956, 0.239], ["Al", 0.5646, 0.7327, 0.4648], ["Al", 0.7409, 0.0847, 0.3401], ["Ga", 0.7378, 0.2069, 0.5351], ["Al", 0.6091, 0.6256, 0.2742], ["O", 0.5922, 0.0172, 0.5582], ["Ga", 0.3545, 0.2547, 0.4545], ["O", 0.376, 0.1688, 0.3044], ["Ga", 0.926, 0.7562, 0.2744], ["Ga", 0.5399, 0.2932, 0.6074], ["Al", 0.1026, 0.9381, 0.5213], ["Ga", 0.8221, 0.0368, 0.7152], ["N", 0.8312, 0.5263, 0.4225], ["Ga", 0.7914, 0.8094, 0.3728], ["O", 0.1712, 0.0229, 0.6877], ["Al", 0.4985, 0.0948, 0.3333], ["O", 0.399, 0.4908, 0.7901], ["O", 0.5823, 0.2638, 0.3689], ["Ga", 0.9936, 0.5, 0.2738], ["Ga", 0.2739, 0.9148, 0.4199], ["O", 0.4354, 0.5448, 0.2269], ["N", 0.0901, 0.6776, 0.8503], ["N", 0.2127, 0.2021, 0.8342], ["Ga", 0.2269, 0.8082, 0.8044], ["Al", 0.3505, 0.1067, 0.7059], ["N", 0.7702, 0.649, 0.2263], ["N", 0.5074, 0.4295, 0.5753], ["N", 0.6863, 0.3246, 0.5652], ["O", 0.7704, 0.9457, 0.3419], ["O", 0.6852, 0.7006, 0.431], ["N", 0.8329, 0.3777, 0.8142], ["O", 0.8993, 0.1427, 0.8541], ["Al", 0.6851, 0.3469, 0.4261], ["Ga", 0.1155, 0.6354, 0.5127], ["O", 0.6215, 0.9419, 0.7265], ["Al", 0.8339, 0.3586, 0.7427], ["N", 0.1591, 0.2216, 0.6092], ["N", 0.9511, 0.0348, 0.7648], ["N", 0.2914, 0.7152, 0.7556], ["Ga", 0.1649, 0.0165, 0.8426], ["O", 0.4214, 0.9508, 0.4676], ["N", 0.0303, 0.6668, 0.3066], ["O", 0.8975, 0.8121, 0.693], ["Ga", 0.7618, 0.1899, 0.8444], ["O", 0.674, 0.2584, 0.8938], ["O", 0.4293, 0.0085, 0.7263], ["O", 0.6744, 0.7528, 0.6148], ["O", 0.3246, 0.729, 0.2854], ["O", 0.9036, 0.1549, 0.2327], ["O", 0.119, 0.4166, 0.8082], ["Al", 0.6153, 0.0986, 0.7482], ["Ga", 0.0592, 0.2139, 0.8101], ["N", 0.0046, 0.8831, 0.5874], ["N", 0.9068, 0.1894, 0.5294], ["N", 0.2339, 0.0515, 0.4473], ["O", 0.5917, 0.0364, 0.3784], ["Ga", 0.6296, 0.9132, 0.6164], ["N", 0.136, 0.4469, 0.255], ["N", 0.8291, 0.0189, 0.6403], ["O", 0.6492, 0.2751, 0.7285], ["Ga", 0.0548, 0.0099, 0.4241], ["O", 0.6702, 0.9279, 0.4616], ["Al", 0.0348, 0.9401, 0.7332], ["O", 0.1951, 0.4642, 0.7104], ["Al", 0.5759, 0.3774, 0.7476], ["O", 0.4048, 0.6398, 0.4252], ["N", 0.4476, 0.8277, 0.6411], ["Ga", 0.9497, 0.7193, 0.871], ["N", 0.3296, 0.5286, 0.6018], ["O", 0.8538, 0.5919, 0.6241], ["Al", 0.2189, 0.5852, 0.4207], ["Ga", 0.0823, 0.3, 0.4839], ["Al", 0.6381, 0.4399, 0.5273], ["N", 0.3159, 0.9682, 0.8523], ["Ga", 0.8578, 0.9459, 0.8359], ["Ga", 0.9776, 0.6538, 0.3804], ["O", 0.3327, 0.9461, 0.3486], ["O", 0.5299, 0.6846, 0.5265], ["O", 0.2735, 0.0155, 0.5546], ["Al", 0.3748, 0.3283, 0.8054], ["Al", 0.9238, 0.6839, 0.5647], ["Ga", 0.1899, 0.3944, 0.6463], ["O", 0.1138, 0.1983, 0.3166], ["Al", 0.8571, 0.8595, 0.6298], ["O", 0.3979, 0.1571, 0.6416], ["O", 0.5312, 0.3313, 0.1968], ["O", 0.2877, 0.7513, 0.5449], ["O", 0.9807, 0.5505, 0.5597], ["O", 0.818, 0.1942, 0.7365], ["O", 0.6629, 0.5333, 0.7172], ["O", 0.1345, 0.9029, 0.7764], ["Al", 0.3089, 0.6854, 0.6054], ["N", 0.178, 0.7175, 0.399], ["Ga", 0.3998, 0.9486, 0.5407], ["Al", 0.2776, 0.5302, 0.7708], ["O", 0.6278, 0.8075, 0.2634], ["O", 0.4449, 0.5762, 0.3209], ["Ga", 0.9628, 0.1786, 0.5994], ["Al", 0.527, 0.6084, 0.5849], ["N", 0.9402, 0.5182, 0.7062], ["Al", 0.377, 0.5047, 0.38], ["O", 0.7754, 0.6187, 0.5203], ["Al", 0.1989, 0.108, 0.2841], ["Al", 0.5935, 0.0305, 0.4441], ["N", 0.9555, 0.8196, 0.4013], ["Ga", 0.0174, 0.4971, 0.8325], ["O", 0.9576, 0.9468, 0.491], ["O", 0.5564, 0.3694, 0.817], ["Al", 0.0738, 0.2502, 0.2552], ["Al", 0.2275, 0.7704, 0.3266], ["O", 0.5541, 0.351, 0.4688], ["O", 0.3927, 0.2571, 0.7427], ["O", 0.6715, 0.8417, 0.8428], ["O", 0.2159, 0.2268, 0.2296], ["Ga", 0.783, 0.2141, 0.2461], ["Ga", 0.8365, 0.6173, 0.6928], ["Ga", 0.3909, 0.366, 0.2057], ["Ga", 0.1811, 0.0535, 0.6163], ["Al", 0.4393, 0.8527, 0.7093], ["O", 0.0001, 0.3554, 0.6276], ["Ga", 0.8594, 0.0407, 0.4806], ["O", 0.1519, 0.6432, 0.6398], ["O", 0.5809, 0.4503, 0.2896], ["N", 0.9977, 0.1561, 0.4263], ["Ga", 0.3091, 0.3642, 0.5619], ["Al", 0.0439, 0.259, 0.3664], ["H", 0.6925, 0.8691, 0.2927], ["H", 0.1371, 0.465, 0.216], ["H", 0.5462, 0.8202, 0.265], ["H", 0.7852, 0.6839, 0.1896], ["H", 0.3219, 0.9338, 0.8879], ["H", 0.7125, 0.2799, 0.9281], ["H", 0.6266, 0.8884, 0.8265], ["H", 0.4171, 0.0405, 0.8419]]}, "structure_after_r2scan": {"lattice_angstrom": [[10.97, 0.0, 0.0], [-5.485, 9.5, 0.0], [0.0, 0.0, 26.071]], "sites_fractional": [["W", 0.1376, 0.7052, 0.0475], ["S", 0.8083, 0.376, 0.9892], ["S", 0.8028, 0.3725, 0.1077], ["W", 0.3025, 0.0375, 0.0461], ["S", 0.9712, 0.7062, 0.9874], ["S", 0.9714, 0.7072, 0.1075], ["W", 0.1378, 0.2057, 0.0475], ["S", 0.8043, 0.8735, 0.9867], ["S", 0.8045, 0.8726, 0.1077], ["W", 0.3053, 0.5397, 0.048], ["S", 0.9712, 0.2067, 0.9875], ["S", 0.9718, 0.2052, 0.1082], ["W", 0.4709, 0.8721, 0.0473], ["S", 0.1379, 0.5379, 0.9878], ["S", 0.1387, 0.5398, 0.1086], ["W", 0.4709, 0.3722, 0.0473], ["S", 0.1363, 0.0396, 0.9863], ["S", 0.1378, 0.0385, 0.1073], ["W", 0.6376, 0.7069, 0.047], ["S", 0.3044, 0.3731, 0.9874], ["S", 0.3055, 0.3721, 0.108], ["W", 0.8049, 0.0394, 0.0477], ["S", 0.4703, 0.7053, 0.987], ["S", 0.4721, 0.7072, 0.1079], ["W", 0.6365, 0.2053, 0.0473], ["S", 0.3035, 0.87, 0.9868], ["S", 0.3041, 0.8729, 0.1073], ["W", 0.8035, 0.5408, 0.0476], ["S", 0.4697, 0.2057, 0.9865], ["S", 0.4668, 0.2014, 0.1059], ["W", 0.9708, 0.8734, 0.0469], ["S", 0.6369, 0.5396, 0.987], ["S", 0.6363, 0.5406, 0.107], ["W", 0.9724, 0.3724, 0.0486], ["S", 0.638, 0.0382, 0.9874], ["S", 0.6373, 0.0395, 0.1077], ["O", 0.0862, 0.9361, 0.276], ["N", 0.2679, 0.3206, 0.4933], ["O", 0.7726, 0.6891, 0.3186], ["Al", 0.7038, 0.3941, 0.855], ["Al", 0.5007, 0.3272, 0.337], ["O", 0.6007, 0.0569, 0.8132], ["Ga", 0.1396, 0.5942, 0.7095], ["O", 0.7099, 0.2039, 0.463], ["O", 0.9029, 0.2391, 0.3364], ["O", 0.7864, 0.5507, 0.8866], ["Ga", 0.7225, 0.4505, 0.2282], ["O", 0.1253, 0.4885, 0.4746], ["O", 0.4115, 0.3579, 0.3873], ["Al", 0.3538, 0.5873, 0.2722], ["O", 0.0454, 0.751, 0.5002], ["Al", 0.8495, 0.6752, 0.4579], ["O", 0.1984, 0.4384, 0.3781], ["Al", 0.9694, 0.4943, 0.6269], ["N", 0.9807, 0.8867, 0.8684], ["O", 0.6492, 0.0923, 0.2905], ["N", 0.8508, 0.3957, 0.2432], ["Al", 0.5743, 0.7262, 0.4662], ["Al", 0.7486, 0.072, 0.3443], ["Ga", 0.7455, 0.2011, 0.5366], ["Al", 0.627, 0.6278, 0.2734], ["O", 0.5985, 0.0104, 0.5587], ["Ga", 0.3637, 0.2514, 0.4545], ["O", 0.3937, 0.1654, 0.3049], ["Ga", 0.942, 0.7545, 0.2771], ["Ga", 0.5436, 0.2834, 0.6082], ["Al", 0.1032, 0.9267, 0.5237], ["Ga", 0.8239, 0.0263, 0.7155], ["N", 0.8452, 0.522, 0.4239], ["Ga", 0.798, 0.7955, 0.3748], ["O", 0.173, 0.0146, 0.6884], ["Al", 0.5141, 0.0918, 0.3346], ["O", 0.4006, 0.4805, 0.7914], ["O", 0.6006, 0.2647, 0.3685], ["Ga", 0.022, 0.5104, 0.2727], ["Ga", 0.2856, 0.9131, 0.4213], ["O", 0.4615, 0.5549, 0.2274], ["N", 0.0893, 0.6656, 0.851], ["N", 0.2129, 0.1897, 0.8347], ["Ga", 0.2264, 0.7949, 0.8046], ["Al", 0.3526, 0.0981, 0.7063], ["N", 0.7901, 0.6489, 0.2274], ["N", 0.5108, 0.42, 0.5761], ["N", 0.692, 0.3169, 0.5669], ["O", 0.7801, 0.9349, 0.3446], ["O", 0.6961, 0.6931, 0.4337], ["N", 0.8319, 0.3644, 0.8152], ["O", 0.9002, 0.1311, 0.8546], ["Al", 0.6976, 0.3436, 0.4275], ["Ga", 0.1162, 0.6269, 0.5121], ["O", 0.6227, 0.9319, 0.7248], ["Al", 0.8346, 0.3475, 0.7434], ["N", 0.1631, 0.2129, 0.609], ["N", 0.9526, 0.025, 0.7652], ["N", 0.2933, 0.7044, 0.7556], ["Ga", 0.1639, 0.003, 0.8419], ["O", 0.429, 0.947, 0.47], ["N", 0.0489, 0.6694, 0.3081], ["O", 0.8998, 0.8025, 0.6938], ["Ga", 0.7611, 0.1754, 0.8444], ["O", 0.6647, 0.2377, 0.8924], ["O", 0.4298, 0.9981, 0.7263], ["O", 0.6756, 0.7424, 0.6165], ["O", 0.3408, 0.7334, 0.2859], ["O", 0.9324, 0.1617, 0.2332], ["O", 0.1189, 0.4056, 0.8083], ["Al", 0.6164, 0.0874, 0.7477], ["Ga", 0.0604, 0.2036, 0.8106], ["N", 0.0065, 0.8713, 0.5887], ["N", 0.9141, 0.1839, 0.5296], ["N", 0.2451, 0.051, 0.4455], ["O", 0.6014, 0.0317, 0.3815], ["Ga", 0.6322, 0.9044, 0.6169], ["N", 0.1615, 0.4523, 0.255], ["N", 0.8324, 0.0097, 0.6402], ["O", 0.6498, 0.2645, 0.7287], ["Ga", 0.0639, 0.0051, 0.4246], ["O", 0.678, 0.9209, 0.4627], ["Al", 0.0365, 0.9306, 0.7338], ["O", 0.1983, 0.4526, 0.7109], ["Al", 0.5779, 0.3674, 0.7489], ["O", 0.4157, 0.6343, 0.4261], ["N", 0.448, 0.8211, 0.6399], ["Ga", 0.9467, 0.706, 0.8706], ["N", 0.3324, 0.52, 0.6016], ["O", 0.8556, 0.5809, 0.6256], ["Al", 0.2304, 0.5808, 0.422], ["Ga", 0.0891, 0.2945, 0.4837], ["Al", 0.6434, 0.4316, 0.5287], ["N", 0.3157, 0.9554, 0.8523], ["Ga", 0.8581, 0.935, 0.8354], ["Ga", 0.9912, 0.6507, 0.382], ["O", 0.3472, 0.9461, 0.3504], ["O", 0.5358, 0.6793, 0.5278], ["O", 0.2752, 0.0052, 0.5548], ["Al", 0.3752, 0.3174, 0.8061], ["Al", 0.9255, 0.6735, 0.5668], ["Ga", 0.1936, 0.3856, 0.6464], ["O", 0.133, 0.1997, 0.3177], ["Al", 0.8584, 0.8491, 0.6311], ["O", 0.4004, 0.1475, 0.6419], ["O", 0.5626, 0.3436, 0.1914], ["O", 0.2879, 0.7424, 0.5447], ["O", 0.9846, 0.5432, 0.5603], ["O", 0.8191, 0.1839, 0.736], ["O", 0.6698, 0.5268, 0.7211], ["O", 0.1337, 0.889, 0.7765], ["Al", 0.3096, 0.6758, 0.6051], ["N", 0.1917, 0.7154, 0.4004], ["Ga", 0.404, 0.9396, 0.5431], ["Al", 0.2792, 0.5195, 0.7716], ["O", 0.6587, 0.8128, 0.2625], ["O", 0.4631, 0.5809, 0.3219], ["Ga", 0.9671, 0.1692, 0.5997], ["Al", 0.5294, 0.5994, 0.5856], ["N", 0.9431, 0.5075, 0.7071], ["Al", 0.3889, 0.5028, 0.3796], ["O", 0.7802, 0.6099, 0.5218], ["Al", 0.2156, 0.1057, 0.2866], ["Al", 0.6009, 0.0246, 0.4474], ["N", 0.9654, 0.8135, 0.4023], ["Ga", 0.0164, 0.4847, 0.8334], ["O", 0.9678, 0.9448, 0.4918], ["O", 0.5557, 0.3563, 0.818], ["Al", 0.1025, 0.2556, 0.2552], ["Al", 0.2441, 0.7717, 0.3282], ["O", 0.5633, 0.3455, 0.4692], ["O", 0.3945, 0.2488, 0.7428], ["O", 0.6716, 0.8331, 0.8424], ["O", 0.2477, 0.2327, 0.233], ["Ga", 0.8162, 0.2185, 0.2571], ["Ga", 0.8411, 0.6082, 0.6944], ["Ga", 0.4338, 0.3723, 0.2225], ["Ga", 0.1847, 0.0455, 0.6171], ["Al", 0.4395, 0.8424, 0.7089], ["O", 0.0035, 0.3459, 0.6277], ["Ga", 0.8674, 0.0358, 0.4808], ["O", 0.1538, 0.6322, 0.6402], ["O", 0.5743, 0.4378, 0.2838], ["N", 0.0044, 0.1514, 0.4261], ["Ga", 0.3129, 0.3547, 0.562], ["Al", 0.0559, 0.255, 0.3663], ["H", 0.7145, 0.87, 0.2944], ["H", 0.1619, 0.4672, 0.2159], ["H", 0.585, 0.8354, 0.257], ["H", 0.8036, 0.6868, 0.191], ["H", 0.3197, 0.9203, 0.888], ["H", 0.6839, 0.2466, 0.9286], ["H", 0.6271, 0.8808, 0.8263], ["H", 0.4174, 0.0278, 0.8425]]}, "definitions": "The barrier for holes is the channel's valence edge less the insulator's, and that for electrons is the insulator's conduction edge less the channel's. By our own rule, the glass's valence edge passes over one filled level for every 20 anions, which in oxides usually puts it 0.2 to 0.7 eV under the highest, and with nitrogen can put it further. Its conduction edge passes over up to as many empty levels that are spread over fewer than ten atoms.", "run_times": ["r²SCAN and HSE06 on the channel in our DFT code, 2 runs (3 to 12 atoms): 22 to 28 s each on 16 vCPUs (AMD EPYC, Intel Xeon).", "melt, quench and vibrations of the glass with PET-MAD, 6 runs (129 atoms): 1,003 to 2,839 s each on 4 vCPUs (AMD EPYC, Intel Xeon).", "r²SCAN relaxation of the glass in our DFT code, 6 runs (129 atoms): 113 to 293 s each on 16 vCPUs (AMD EPYC, Intel Xeon).", "levels of the glass in our DFT code, once with HSE06 and twice with dielectric-dependent PBE0, 6 runs (129 atoms): 234 to 451 s each on 16 vCPUs (AMD EPYC).", "melt and quench of the film with PET-MAD, 16 runs (154 atoms): 1,710 to 3,673 s each on 4 vCPUs (AMD EPYC, Intel Xeon).", "relaxation of the sheet on the film with PET-MAD and D3, 16 runs (190 atoms): 431 to 1,202 s each on 4 vCPUs (AMD EPYC, Intel Xeon).", "r²SCAN+rVV10 relaxation of the stack in our DFT code, 16 runs (190 atoms): 59 to 179 s each on 16 vCPUs (AMD EPYC, Intel Xeon)."]}